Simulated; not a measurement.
{"title": "On FeCl₂(10-14), one Fe atom takes 1 CH₃CN", "sort": "ligand addition", "process": "A model of a step in thermal atomic layer etching. Materials and reagents are varied systematically, so this pair needn't be a known or workable etch.", "surface": "FeCl₂(10-14). The reacting atom is one of the top Fe atoms, chosen for its low coordination. It starts with 5 Cl as neighbours, of which no Cl is terminal.", "notation": "Each energy is that of its equation's right side less the left, so it's negative where energy is released. What isn't in square brackets is a gas.", "series": [{"series": "On chlorides, heavier halides and chlorinated surfaces, a metal atom takes 1 CH₃CN", "what_changes": "the surface", "here": "FeCl₂(10-14)"}, {"series": "On the (10-14) face of a dichloride of the CdCl₂ type, a metal atom takes 1 CH₃CN", "what_changes": "the compound", "here": "FeCl₂"}, {"series": "On FeCl₂(10-14), one Fe atom takes 1 of a neutral base", "what_changes": "the ligand", "here": "CH₃CN"}, {"series": "On FeCl₂(10-14), one Fe atom takes one CH₃CN after another", "what_changes": "their number", "here": 1}], "method": {"slab": "The slab was cut from the crystal, at r²SCAN+rVV10's lattice, as a stoichiometric and nonpolar one whose ending the learned potential PET-MAD chose. Both its sides were relaxed in r²SCAN+rVV10 before its lowest atoms were held. Its ions start in high spin, all parallel. The searches for lower electronic states keep that order, and no Hubbard U is used. For this record DFT relaxed all but the 18 held atoms of the slab's 72 (Fe₂₄Cl₄₈), in a periodic cell of 12.71 by 12.71 Å at 68° (1.50 nm²) that is 27.5 Å high.", "dft": "Plane-wave PAW DFT in our DFT code, with a cutoff of 570 eV (around which the plane waves fade out), the Γ point alone, Gaussian smearing of 0.02 eV and a dipole correction. Each gas is one molecule in a box, at the same cutoff. Structures were converged on r²SCAN+rVV10's own forces, to 0.03 eV/Å unless a doubt says otherwise, by our optimiser, in which a learned potential only chooses the next point. Each energy is then a single point with a search for lower electronic states, magnetic ones included. The values in HSE06-D3(BJ), rev-vdW-DF2 and RPBE are such single points on r²SCAN+rVV10's structures, and not those methods' own minima or saddles. RPBE has no dispersion term, so can put a state that dispersion binds, as it does a large adsorbed molecule, far too high.", "search": "Each changed surface was searched with the potential PET-MAD-S 1.6, learned from r²SCAN without spin, with D3(BJ) added, in 144 to 480 relaxations from random starts, short hot dynamics, ligands placed anew and hops of anions. That potential was shown Mg in place of Fe, and Zn for the reacting atom. The lowest forms were then annealed and ranked again by a second learned potential, for further starts. Only forms in which every ligand is whole and bonded to the reacting atom, and no other metal atom has moved by over 1.6 Å, were counted. Those counts include a deeper search, from new starts and with more moves of anions, for the surface without its Fe atom and 2 Cl. The vacancy was also searched without the limit on moves, which gained 0.1 eV at most. Molecules' shapes and spins were searched with the learned potential OrbMol-v2. DFT relaxed the lowest one or few of each, and its own lowest is given. A lower form may exist.", "crystal": "The bulk crystal is FeCl₂ in the space group C2/m, relaxed in r²SCAN+rVV10, with a 7×7×7 mesh of k-points. It starts as a ferromagnet, and its largest moment in μB ends at 3.7 in HSE06-D3(BJ), 3.6 in RPBE, 3.5 in rev-vdW-DF2 and 3.6 in r²SCAN+rVV10."}, "known_errors": ["This sort of step hasn't been checked against measurements on surfaces.", "A search with twice the effort and another seed led DFT to a form of one of the changed surfaces over 0.1 eV lower in 11 of 46 repeated cases (by up to 1.33 eV). Those repeats were made without any deeper search. On halides, slabs with 1.5 to 2.1 times the atoms changed 12 cases' energies by 0.076 eV on average (2.1% of their mean size), and by at most 0.22. VASP, on the same structures and where it found the same total moments, changed 26 cases' energies by 0.035 eV on average (1.3% of their mean size), and by at most 0.18. A finer k-mesh changed 24 cases' energies by 0.007 eV on average (0.2% of their mean size), and by at most 0.08.", "With two or more ligands on the atom, one search alone can miss a far lower form. ", "Molecules and crystals passed our check of the changes between like cases, against measured or tabulated enthalpies, which include the vibrations that these energies lack. r²SCAN+rVV10's mean errors, with their shares of the enthalpies' mean size, were 0.17 eV (5%) for 19 sublimations of halides, 0.10 eV (9%) for 13 gaseous dimers and adducts, 0.31 eV (33%) for 9 gas reactions that each exchange two to four F for Cl (half of it from InF₃ alone) and 0.33 eV (35%) for 4 reactions that form gaseous acetylacetonates. In the first two groups its values mostly lie above the enthalpies. On r²SCAN+rVV10's structures the four shares were 4, 8, 50 and 52% in HSE06-D3(BJ); 11, 10, 39 and 46% in rev-vdW-DF2; 43, 42, 41 and 53% in RPBE; 4, 5, 35 and 24% in ωB97M-V.", "Energies are electronic ones, extrapolated to no smearing, with no zero-point, thermal or entropy terms and no spin–orbit coupling. They hold for this slab and coverage, and the slab's size wasn't varied for this case.", "These are differences between minima. No barrier was calculated, nor any decomposition of the ligands, and each gas is the one written molecule, though some would condense or form larger ones."], "doubts": ["Some of these results are doubtful; see the notes after them."], "values": [{"quantity": "energy to take up the last ligand", "definition": "[the starting surface] + CH₃CN → [the surface with 1 CH₃CN on its Fe atom]", "eV": {"r²SCAN+rVV10": -0.81, "HSE06-D3(BJ)": -0.78, "rev-vdW-DF2": -0.69, "RPBE": -0.3}, "agreement": "The 3 methods with dispersion agree on the sign, and span 0.12 eV, or 15% of r²SCAN+rVV10's value. RPBE, without dispersion, has the same sign as r²SCAN+rVV10."}, {"quantity": "energy for the atom to leave with its ligands", "definition": "[the surface with 1 CH₃CN on its Fe atom] → [the surface without its Fe atom and 2 Cl] + FeCl₂(CH₃CN)", "eV": {"r²SCAN+rVV10": 2.14, "HSE06-D3(BJ)": 3.36, "rev-vdW-DF2": 1.21, "RPBE": -0.25}, "agreement": "The 3 methods with dispersion agree on the sign, and span 2.15 eV, or 100% of r²SCAN+rVV10's value. RPBE, without dispersion, has the opposite sign to r²SCAN+rVV10."}, {"quantity": "energy for the atom to leave as its plain halide", "definition": "[the starting surface] → [the surface without its Fe atom and 2 Cl] + FeCl₂", "eV": {"r²SCAN+rVV10": 2.41, "HSE06-D3(BJ)": 3.52, "rev-vdW-DF2": 1.51, "RPBE": 0.19}, "agreement": "The 3 methods with dispersion agree on the sign, and span 2.01 eV, or 83% of r²SCAN+rVV10's value. RPBE, without dispersion, has the same sign as r²SCAN+rVV10."}, {"quantity": "energy of the whole removal from this site", "definition": "[the starting surface] + CH₃CN → [the surface without its Fe atom and 2 Cl] + FeCl₂(CH₃CN)", "eV": {"r²SCAN+rVV10": 1.33, "HSE06-D3(BJ)": 2.58, "rev-vdW-DF2": 0.52, "RPBE": -0.55}, "agreement": "The 3 methods with dispersion agree on the sign, and span 2.06 eV, or 155% of r²SCAN+rVV10's value. RPBE, without dispersion, has the opposite sign to r²SCAN+rVV10."}, {"quantity": "energy of the whole removal from the bulk crystal", "definition": "[one Fe atom's share of the bulk crystal] + CH₃CN → FeCl₂(CH₃CN)", "eV": {"r²SCAN+rVV10": 1.07, "HSE06-D3(BJ)": 1.29, "rev-vdW-DF2": 0.89, "RPBE": -0.06}, "agreement": "The 3 methods with dispersion agree on the sign, and span 0.40 eV, or 37% of r²SCAN+rVV10's value. RPBE, without dispersion, has the opposite sign to r²SCAN+rVV10."}], "notes": ["In RPBE and rev-vdW-DF2 a slab has next to no gap where r²SCAN+rVV10 gives it one, so those values are less sure.", "HSE06-D3(BJ)'s values are less sure, since the program warned of the starting surface, the surface with 1 CH₃CN on its Fe atom and the surface without its Fe atom and 2 Cl (dispersion reference change).", "D3's coefficients for Fe switch near these structures, by a step of about 0.16 eV for each such atom, so HSE06-D3(BJ)'s values, and any that build on them, are less sure."], "states": {"about": "All of these are r²SCAN+rVV10's, unless a key names another method. An atom's number is its place in the cell, and a bonded neighbour is any atom within about 1.3 times the sum of the covalent radii. Atoms' moments are Hirshfeld's. A slab's gap and edges are those of the whole thin slab at its k-points, surface states and underside included, so they aren't the material's own. Where a molecule has no bound empty level, its LUMO is a state of its box. The dipole is the whole cell's, and is positive where its positive end is on top. Numbers differ from state to state. Positions are those of the reacting atom, its ligands and their bonded neighbours, or of the atoms around a vacancy, with the vacuum along +z.", "each": [{"state": "the starting surface", "formula": "Fe₂₄Cl₄₈", "bonded_neighbours_Å": {"Fe22": "Cl62 2.31, Cl58 2.39, Cl61 2.39, Cl59 2.41, Cl60 2.60"}, "bonds_that_tie_it_to_the_surface_Å": {"Fe22": [2.31, 2.39, 2.39, 2.41, 2.6]}, "bader_charges_e": {"Fe22": 1.3}, "moments_muB": {"cell": 96.0, "Fe22": 3.62, "sizes on the other Fe": "3.60 to 3.62"}, "gap_eV": {"r²SCAN+rVV10": 0.73, "HSE06-D3(BJ)": 3.29}, "band_edges_from_the_vacuum_eV": {"r²SCAN+rVV10": {"highest_filled": -5.53, "lowest_empty": -4.8}, "HSE06-D3(BJ)": {"highest_filled": -7.01, "lowest_empty": -3.72}}, "dipole_e_Å": 0.0, "positions_Å": "Fe22 0.01 0.09 13.73; Cl58 -0.02 -0.10 11.35; Cl59 2.34 -0.48 13.88; Cl60 -0.56 -2.44 13.88; Cl61 0.69 2.32 14.27; Cl62 -2.22 0.36 14.27"}, {"state": "the surface with 1 CH₃CN on its Fe atom", "formula": "Fe₂₄C₂H₃NCl₄₈", "other_starts_relaxed_by_dft_lie_higher_by_eV": [0.0, 0.02], "bonded_neighbours_Å": {"Fe22": "N73 2.10, Cl62 2.34, Cl61 2.44, Cl59 2.52, Cl58 2.58, Cl60 2.60"}, "bonds_that_tie_it_to_the_surface_Å": {"Fe22": [2.34, 2.44, 2.52, 2.58, 2.6]}, "ligands'_bonds_to_metal_atoms_Å": ["CH₃CN: N73–Fe22 2.10"], "rise_from_its_starting_place_Å": 0.41, "bader_charges_e": {"Fe22": 1.37, "N73": -1.36, "sum over the ligands": 0.03}, "moments_muB": {"cell": 96.0, "Fe22": 3.62, "sizes on the other Fe": "3.60 to 3.62"}, "gap_eV": {"r²SCAN+rVV10": 0.67, "HSE06-D3(BJ)": 3.17}, "band_edges_from_the_vacuum_eV": {"r²SCAN+rVV10": {"highest_filled": -4.65, "lowest_empty": -3.99}, "HSE06-D3(BJ)": {"highest_filled": -6.05, "lowest_empty": -2.88}}, "dipole_e_Å": 0.67, "positions_Å": "Fe22 0.05 -0.07 14.15; Cl58 0.01 -0.12 11.56; Cl59 2.50 -0.52 13.80; Cl60 -0.60 -2.57 13.88; Cl61 0.73 2.27 14.32; Cl62 -2.25 0.31 14.29; N73 0.50 -0.68 16.11; C74 1.08 -1.52 16.64; C75 1.82 -2.62 17.19; H76 1.32 -3.56 16.95; H77 2.82 -2.63 16.74; H78 1.92 -2.52 18.27"}, {"state": "CH₃CN", "formula": "C₂H₃N", "bader_charges_e": {"N1": -1.26}}, {"state": "the surface without its Fe atom and 2 Cl", "formula": "Fe₂₃Cl₄₆", "other_starts_relaxed_by_dft_lie_higher_by_eV": [0.99], "bonded_neighbours_Å": {"Cl57": "Fe23 2.36, Fe22 2.37", "Cl58": "Fe21 2.25, Fe22 2.45", "Cl59": "Fe14 2.23, Fe23 2.47", "Fe22": "Cl57 2.37, Cl58 2.45, Cl51 2.47, Cl47 2.47, Cl56 2.51, Cl45 2.57", "Fe23": "Cl57 2.36, Cl54 2.46, Cl51 2.47, Cl59 2.47, Cl43 2.53, Cl49 2.56", "Fe21": "Cl58 2.25, Cl63 2.27, Cl56 2.31, Cl55 2.32", "Fe14": "Cl59 2.23, Cl60 2.28, Cl43 2.31, Cl44 2.35"}, "moments_muB": {"cell": 92.0, "sizes on the other Fe": "3.52 to 3.66"}, "gap_eV": {"r²SCAN+rVV10": 0.65, "HSE06-D3(BJ)": 3.09}, "dipole_e_Å": 0.1, "positions_Å": "Fe14 1.84 9.20 13.54; Fe21 8.32 13.50 13.52; Fe22 7.15 11.31 11.53; Fe23 4.30 9.38 11.49; Cl57 4.81 11.68 11.45; Cl58 7.26 11.57 13.97; Cl59 4.03 9.35 13.95"}, {"state": "FeCl₂(CH₃CN)", "formula": "FeC₂H₃NCl₂", "bonded_neighbours_Å": {"Fe1": "N4 2.00, Cl3 2.15, Cl2 2.15"}, "bader_charges_e": {"Fe1": 1.28, "Cl2": -0.65, "Cl3": -0.65, "N4": -1.38}, "moments_muB": {"molecule": 4.0, "Fe1": 3.55, "Cl2": 0.2, "Cl3": 0.2}, "homo_lumo_gap_eV": {"r²SCAN+rVV10": 1.63, "HSE06-D3(BJ)": 3.94}, "positions_Å": "Fe1 8.28 7.82 7.73; Cl2 6.50 8.06 6.53; Cl3 9.59 6.23 8.34; N4 8.98 9.62 8.22; C5 9.30 10.69 8.49; C6 9.71 12.03 8.81; H7 9.97 12.57 7.90; H8 10.58 12.01 9.47; H9 8.90 12.56 9.31"}, {"state": "FeCl₂", "formula": "FeCl₂", "bonded_neighbours_Å": {"Fe1": "Cl2 2.11, Cl3 2.11"}, "bader_charges_e": {"Fe1": 1.21, "Cl3": -0.6}, "moments_muB": {"molecule": 4.0, "Fe1": 3.66, "Cl2": 0.17, "Cl3": 0.17}}]}, "notes_on_the_results": {"doubts": ["In the surface without its Fe atom and 2 Cl two Fe atoms are only 2.65 Å apart, against 3.41 at the start, so they may have bonded.", "Against the bulk crystal the vacancy costs 0.25 eV in r²SCAN+rVV10 but 1.29 in HSE06-D3(BJ), so its form may be peculiar to the former."]}, "run_times": ["r²SCAN+rVV10 relaxation in our DFT code, with the learned potential PET-MAD choosing the steps, 8 runs (69 to 78 atoms): 390 to 2,172 s each on 16 vCPUs (AMD EPYC, Intel Xeon).", "r²SCAN+rVV10 single point in our DFT code, with a search for lower electronic states, 8 runs (69 to 78 atoms): 267 to 1,029 s each on 16 vCPUs (AMD EPYC, Intel Xeon, Intel Xeon 6975P-C).", "search for low forms with the learned potential PET-MAD and D3(BJ), 5 runs (69 to 78 atoms): 476 to 1,119 s each on 16 vCPUs (AMD EPYC, Intel Xeon).", "search for low forms with the learned potential PET-MAD and D3(BJ) (72 atoms): 801 s on 32 vCPUs (Intel Xeon).", "rev-vdW-DF2 single point in our DFT code, with a search for lower electronic states, 4 runs (69 to 78 atoms): 114 to 277 s each on 16 vCPUs (AMD EPYC, Intel Xeon).", "RPBE single point in our DFT code, with a search for lower electronic states, 4 runs (69 to 78 atoms): 156 to 419 s each on 16 vCPUs (AMD EPYC, Intel Xeon).", "HSE06-D3(BJ) single point in our DFT code, with a search for lower electronic states, 3 runs (69 to 72 atoms): 55 to 69 s each on one H200.", "anneals by molecular dynamics, and relaxations with a learned potential, and not DFT, 3 runs (69 to 78 atoms): 86 to 119 s each on one shared H100.", "HSE06-D3(BJ) single point in our DFT code, with a search for lower electronic states (78 atoms): 88 s on one H100.", "search for a molecule's low forms with the learned potential OrbMol-v2, 3 runs (3 to 9 atoms): 13 to 37 s each on 8 vCPUs (AMD EPYC).", "r²SCAN+rVV10 relaxation of a molecule in our DFT code, with the learned potential OrbMol-v2 choosing the steps, 3 runs (3 to 9 atoms): 18 to 468 s each on 16 vCPUs (AMD EPYC, Intel Xeon).", "r²SCAN+rVV10 single point of a molecule in our DFT code, with a search for lower electronic states, 2 runs (3 to 6 atoms): 62 to 71 s each on 8 vCPUs (AMD EPYC, Intel Xeon).", "rev-vdW-DF2 single point of a molecule in our DFT code, with a search for lower electronic states, 2 runs (3 to 6 atoms): 24 to 40 s each on 8 vCPUs (AMD EPYC).", "RPBE single point of a molecule in our DFT code, with a search for lower electronic states, 2 runs (3 to 6 atoms): 12 to 18 s each on 8 vCPUs (AMD EPYC).", "HSE06-D3(BJ) single point of a molecule in our DFT code, with a search for lower electronic states (6 atoms): 26 s on 8 vCPUs (AMD EPYC).", "a run of our DFT code that needed more memory (6 atoms): 226 s on 8 vCPUs (Intel Xeon).", "ωB97M-V single point of a molecule in our DFT code, with a search for lower electronic states (6 atoms): 77 s on 16 vCPUs (AMD EPYC).", "r²SCAN+rVV10 single point of a molecule in our DFT code, with a search for lower electronic states (9 atoms): 517 s on 16 vCPUs (Intel Xeon).", "rev-vdW-DF2 single point of a molecule in our DFT code, with a search for lower electronic states (9 atoms): 146 s on 16 vCPUs (Intel Xeon).", "RPBE single point of a molecule in our DFT code, with a search for lower electronic states (9 atoms): 102 s on 16 vCPUs (Intel Xeon).", "HSE06-D3(BJ) single point of a molecule in our DFT code, with a search for lower electronic states (9 atoms): 38 s on one H100.", "ωB97M-V single point of a molecule in our DFT code, with a search for lower electronic states, 2 runs (3 to 9 atoms): 23 to 66 s each on one H100.", "HSE06-D3(BJ) single point of a molecule in our DFT code, with a search for lower electronic states (3 atoms): 13 s on one H200.", "r²SCAN+rVV10 single point of the bulk crystal in our DFT code, with a search for lower electronic states (3 atoms): 26 s on 16 vCPUs (AMD EPYC).", "rev-vdW-DF2 single point of the bulk crystal in our DFT code, with a search for lower electronic states (3 atoms): 12 s on 16 vCPUs (AMD EPYC).", "RPBE single point of the bulk crystal in our DFT code, with a search for lower electronic states (3 atoms): 18 s on 16 vCPUs (AMD EPYC).", "HSE06-D3(BJ) single point of the bulk crystal in our DFT code, with a search for lower electronic states (3 atoms): 410 s on 16 vCPUs (AMD EPYC)."]}